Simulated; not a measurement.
{"reaction": "[MoO₃(OH)]⁻ + Cl⁻ + H⁺ ⇌ [MoO₃Cl]⁻ + H₂O", "what": "Exchange of hydroxide, oxide or water for Cl⁻, and a proton, to give Mo(VI) with 1 × chloride, at a net charge of −1", "ligand": {"name": "chloride", "as_a_neutral_molecule": "HCl", "SMILES_without_its_movable_protons,_and_with_its_donors_numbered": "[Cl-:1]"}, "about": "An equilibrium in water at 25 °C and infinite dilution, of the sort that decides what wet etches, cleans and polishes dissolve and keep in solution. A complex here has one central atom, and is given in its lowest form found, with whatever number of bound waters that has. Ions and ligands are crossed to fill series, so many of these species would really precipitate, polymerise or react further, or form too slowly to be seen, and none of that is considered.", "series": ["Exchange of hydroxide, oxide or water for Cl⁻, and a proton, to give M(VI) with 1 × chloride, at a net charge of −1", "Exchange of hydroxide, oxide or water for L, with a charge of −1, and a proton, to give Mo(VI) with 1 × L, at a net charge of −1", "Exchange of hydroxide, oxide or water for Cl⁻, and a proton, to give Mo(VI) with n × chloride, at a net charge of −1", "Exchange of hydroxide, oxide or water for Cl⁻, and a proton, to give Mo(VI) with 1 × chloride, at a net charge of q"], "method": {"solvent": "There are two models of the water, both inside a continuum. The fuller one gives each solute 12 explicit outer waters, beyond any that are bound to its centre. The other has no outer waters. The continuum has no hydrogen bonds, and hydrates small or highly charged ions too weakly, so without outer waters a reaction that neutralises charge is often too favourable by many powers of ten.", "structures": "The learned potential OrbMol-v2, with a cheap continuum and corrections from DFT, searched the number of bound waters, the donors, the protons' places, the shape and the conformation. The lowest forms were then relaxed in B3LYP-D4 by PySCF, in C-PCM water with SMD's radii, with def2-SVP on H to F, def2-TZVP on heavier atoms (less the main groups' f functions), and diffuse functions on N, chalcogens and halogens. They were ranked by their free energy in ωB97M-V, the main method, less 8 kJ/mol for each bound water, which is our estimate of its gain from outer waters. The lowest was given outer waters, as were any close second and any likely form with one or two more bound waters, which may last only among outer ones. The lowest of those was then taken, by that method and the potential's vibrations, or by DFT's own where those were in doubt. It's used in every method. The model with no outer waters uses the form from which that cluster was begun, which needn't be its own lowest. Except under its clusters, a species is described below as it is with no outer waters.", "outer_waters": "The learned potential searched about 250 arrangements of the outer waters on that form, and B3LYP-D4 relaxed the whole of the likeliest cluster in which the solute keeps its protons and ligands. Its vibrations are from one-sided differences of DFT's forces, less the potential's estimate of their anharmonic error. A solute X has the chemical potential of X(H₂O)₁₂, less that of (H₂O)₁₂ at a twelfth of the liquid's concentration. One minimum so stands for the liquid's many arrangements. Bound waters may come off as it relaxes, which leaves more than 12 outer ones, and those further ones are subtracted at water's own chemical potential. The solute's conformation isn't searched again among the waters, so it may keep an inner hydrogen bond that they would really open. A free ligand, or an ion with only water's ligands, usually has the mean of two or three independent searches. Any CCSD(T) value with outer waters is ωB97M-V's, plus what CCSD(T) changes in the reaction without them, in which each proton is for this counted as H₃O⁺ less H₂O. There is none if a species has another form among the waters.", "free_energies": "All methods share the terms for nuclear motion: a rigid rotor with B3LYP-D4's unscaled harmonic vibrations, from differences of its forces, with Grimme's free-rotor entropy for modes under about 100 cm⁻¹. Small imaginary wavenumbers, which waters' nearly free turns often give, count as real. The terms include the spin's multiplicity and the symmetry number, which for a complex and its clusters is that of its donors on the nearest ideal polyhedron, halved if it's chiral and its ligand isn't. A linear complex has the whole molecule's, if that is larger. Other forms, conformers and orbital degeneracy aren't counted. Solutes are at 1 mol/L, and water is the pure liquid.", "stand_ins": "So it searched again, with a closed-shell element standing in for the centre, for the forms and outer waters of [MoO₃(OH)]⁻, and for the forms and outer waters of [MoO₃Cl]⁻. DFT relaxed both results with the real element, and the second was taken if it was clearly lower or a new form.", "energies": "Final energies are single points by PySCF, in the def2-TZVPD basis with density fitting, in SMD's continuum of water at 25 °C, with SMD18's radii for Br and I and at least 2 Å for each metal. Elements past Kr have def2's scalar-relativistic core potentials, and there is no other relativity, no spin–orbit coupling and no counterpoise correction. The second continuum is C-PCM, with 1.2 times the van der Waals radii (1.32 Å for H, and at least 2.4 Å for metals) and no surface tensions. The values in a vacuum are on the same structures. There most ions with two or more negative charges don't bind their last electrons, which only the basis holds in. CCSD(T) is a composite estimate of its basis limit in a vacuum, with ωB97M-V's solvation energy added: Hartree–Fock in quadruple zeta, MP2's correlation extrapolated from triple and quadruple zeta (both by PySCF), and Psi4's DLPNO-CCSD(T) less its local MP2 in triple zeta, with its normal cut-offs, but for a tight one on pairs and looser ones on triples. The bases are jun-cc-pV(n+d)Z for H, B to F and Al to Cl, cc-pwCVnZ for the d block, and aug-cc-pwCVnZ less its highest diffuse shell for the heavier p block, with core potentials from Cu on. The d block's outer cores and the heavier p block's d shells are correlated, and other cores are frozen. On 14 small reactions of ours, the local approximation was 0.014 eV (0.6% of their mean size) from canonical CCSD(T) on average, and at most 0.04 eV (3%), and bound every complex a little too weakly. The local approximation can err more for a metal's oxo ions than for other species. On seven such reactions it was within 0.04 eV of canonical CCSD(T) for four, and off by 1.0, 2.2 and 2.3 powers of ten for the rest, the last being for HMnO₄'s pKa with no outer waters, which it puts at −2.0 against the canonical −4.3 (about 50% off).", "water": "With outer waters, a water molecule's chemical potential is the step from (H₂O)₁₂ to (H₂O)₁₃, by the means of about 16 searches of each. Without them, it's that of one molecule in the continuum, at 55.34 mol/L.", "protons": "With outer waters, the proton's chemical potential is calculated, as the step from (H₂O)₁₂ to H⁺(H₂O)₁₂. Without them it isn't calculated: its hydration free energy is −1112.5 kJ/mol, which Tissandier and colleagues derived from measurements (as given by Kelly, Cramer and Truhlar, J. Phys. Chem. B 111, 408).", "properties": "Charges, spins and Wiberg's bond orders are of ωB97M-V's orbitals in SMD, in intrinsic atomic orbitals that are built on the free atoms' Hartree–Fock orbitals. The frontier levels are that calculation's too, where the lowest empty one is often a diffuse state, and the dipole is about the centre of mass.", "tests": "Of 464 species that were searched again with twice the starts, 13 came out over 14 kJ/mol lower with outer waters, which is 2.5 powers of ten in a constant, and 13 as much higher. The largest fall was 25 kJ/mol. Of 925 searches of outer waters on ions that had several, 1 ended over 25 kJ/mol above their middle one, or the lower of two. Such a stray is left out, but wouldn't be noticed in a complex with a ligand, which nearly always has only one. In 189 reactions with no outer waters, ωB97M-V/def2-QZVPPD was 2.9 kJ/mol from the main method on average (4.2% of their free energies' mean size). In 189 reactions with no outer waters, ωB97M-V by Psi4 was 0.9 kJ/mol from the main method on average (1.3% of their free energies' mean size).", "runs": "The runs below include those on rival forms, whose warnings needn't apply to the forms that are used."}, "results": [{"model": "with 12 outer waters", "equation": "[MoO₃(OH)]⁻ + Cl⁻ + H⁺ ⇌ [MoO₃Cl]⁻ + H₂O", "known_error": "We found too few measured constants of this sort to check it. As a rough guide, this is the check of our binding constants. Against 553 binding constants that were measured, or follow from measured constants, ωB97M-V's values with 12 outer waters were 2.5 powers of ten off on average (50% of their mean size), with a mean error of +1.8.", "scatter": "Independent searches of one solute's outer waters scatter by about 6 kJ/mol, which here is a standard deviation of about 1.3 in the value.", "log₁₀ K of exchange": {"ωB97M-V": -3.9, "PBE0-D3(BJ)": -5.4, "r²SCAN-D4": -6.7}}, {"model": "with no outer waters", "equation": "[MoO₃(OH)]⁻ + Cl⁻ + H⁺ ⇌ [MoO₃Cl]⁻ + H₂O", "known_error": "We found too few measured constants of this sort to check it. As a rough guide, this is the check of our binding constants. Against 553 binding constants that were measured, or follow from measured constants, ωB97M-V's values with no outer waters were 9.3 powers of ten off on average (185% of their mean size), with a mean error of +9.3.", "log₁₀ K of exchange": {"ωB97M-V": 4.9, "PBE0-D3(BJ)": 8.3, "r²SCAN-D4": 7.1, "LC-ωPBE-D3(BJ)": 7.9}, "in_another_continuum": {"ωB97M-V in C-PCM": 2.0}}], "free_energy's_parts_kJ_per_mol": {"ωB97M-V energy in a vacuum": -1472.1, "ωB97M-V SMD solvation": 286.8, "the protons' cited hydration": 1112.5, "B3LYP-D4 nuclear motion, with spin and symmetry": 44.8, "total with no outer waters": -27.9, "ωB97M-V change to the model with outer waters": 50.2, "total with 12 outer waters": 22.2}, "species": [{"species": "[MoO₃(OH)]⁻", "spin": "singlet", "coordination_number": 4, "shape": "tetrahedral", "bonds_to_the_centre": [{"donor": "O", "B3LYP-D4_lengths_Å": [1.736, 1.738, 1.738], "ωB97M-V_bond_orders": [1.5, 1.48, 1.48]}, {"donor": "OH", "B3LYP-D4_lengths_Å": [1.916], "ωB97M-V_bond_orders": [0.71]}], "ωB97M-V_charges_e": {"Mo": 1.88, "O, on average": -0.81, "OH": -0.45}, "most_positive_proton": {"on": "O", "ωB97M-V_charge_e": 0.415, "B3LYP-D4_bond_length_Å": 0.972}, "ωB97M-V_levels_eV": {"highest filled": -10.364, "lowest empty": 0.836}, "ωB97M-V_dipole_D": 4.85, "ωB97M-V_SMD_solvation_energy_kJ_per_mol": -283.3, "CCSD_T1_diagnostic": 0.0261, "B3LYP-D4_zero_point_energy_kJ_per_mol": 55.8, "symmetry_number": 3, "searched": {"relaxations by the learned potential": 528, "constitutions ranked by DFT": 25, "forms that DFT began to relax": 13}, "its_clusters_with_outer_waters": [{"hydrogen_bonds_given_to_the_outer_waters": 1, "hydrogen_bonds_taken_from_them": 7, "ωB97M-V_charge_on_them_e": -0.24, "B3LYP-D4_bonds_to_the_centre_Å": {"O": [1.742, 1.743, 1.754], "OH": [1.863]}, "ωB97M-V_chemical_potential_less_that_with_no_outer_waters_kJ_per_mol": 3.2}, {"hydrogen_bonds_given_to_the_outer_waters": 1, "hydrogen_bonds_taken_from_them": 6, "ωB97M-V_charge_on_them_e": -0.2, "B3LYP-D4_bonds_to_the_centre_Å": {"O": [1.74, 1.747, 1.747], "OH": [1.873]}, "ωB97M-V_chemical_potential_less_that_with_no_outer_waters_kJ_per_mol": 5.3}, {"hydrogen_bonds_given_to_the_outer_waters": 1, "hydrogen_bonds_taken_from_them": 6, "ωB97M-V_charge_on_them_e": -0.19, "B3LYP-D4_bonds_to_the_centre_Å": {"O": [1.739, 1.747, 1.748], "OH": [1.872]}, "ωB97M-V_chemical_potential_less_that_with_no_outer_waters_kJ_per_mol": 5.3}]}, {"species": "Cl⁻", "spin": "singlet", "ωB97M-V_most_negative_donor's_charge_e": -1.0, "ωB97M-V_levels_eV": {"highest filled": -8.9, "lowest empty": 2.17}, "ωB97M-V_dipole_D": 0.0, "ωB97M-V_SMD_solvation_energy_kJ_per_mol": -269.7, "CCSD_T1_diagnostic": 0.0066, "B3LYP-D4_zero_point_energy_kJ_per_mol": 0.0, "symmetry_number": 1, "its_clusters_with_outer_waters": [{"hydrogen_bonds_given_to_the_outer_waters": 0, "hydrogen_bonds_taken_from_them": 4, "ωB97M-V_charge_on_them_e": -0.25, "ωB97M-V_chemical_potential_less_that_with_no_outer_waters_kJ_per_mol": -32.2}, {"hydrogen_bonds_given_to_the_outer_waters": 0, "hydrogen_bonds_taken_from_them": 4, "ωB97M-V_charge_on_them_e": -0.27, "ωB97M-V_chemical_potential_less_that_with_no_outer_waters_kJ_per_mol": -30.5}, {"hydrogen_bonds_given_to_the_outer_waters": 0, "hydrogen_bonds_taken_from_them": 4, "ωB97M-V_charge_on_them_e": -0.26, "ωB97M-V_chemical_potential_less_that_with_no_outer_waters_kJ_per_mol": -31.9}]}, {"species": "[MoO₃Cl]⁻", "spin": "singlet", "coordination_number": 4, "shape": "tetrahedral", "bonds_to_the_centre": [{"donor": "Cl", "B3LYP-D4_lengths_Å": [2.33], "ωB97M-V_bond_orders": [0.66]}, {"donor": "O", "B3LYP-D4_lengths_Å": [1.728, 1.728, 1.729], "ωB97M-V_bond_orders": [1.54, 1.54, 1.54]}], "ωB97M-V_charges_e": {"Mo": 1.74, "Cl": -0.48, "O, on average": -0.75}, "ωB97M-V_levels_eV": {"highest filled": -10.672, "lowest empty": 0.562}, "ωB97M-V_dipole_D": 2.92, "ωB97M-V_SMD_solvation_energy_kJ_per_mol": -235.4, "CCSD_T1_diagnostic": 0.0259, "B3LYP-D4_zero_point_energy_kJ_per_mol": 25.9, "symmetry_number": 3, "searched": {"relaxations by the learned potential": 528, "constitutions ranked by DFT": 26, "forms that DFT began to relax": 15}, "other_forms": [{"form": "[MoO₂Cl(OH)₂(H₂O)]⁻", "spin": "singlet", "shape": "octahedral", "donors": {"Cl": 1, "O": 2, "H₂O": 1, "OH": 2}, "free_energy_above_it_with_no_outer_waters_kJ_per_mol": {"ωB97M-V": 25.0, "PBE0-D3(BJ)": 34.6, "r²SCAN-D4": 21.4, "LC-ωPBE-D3(BJ)": 29.3}}, {"form": "[MoO₂Cl(OH)₂]⁻", "spin": "singlet", "shape": "trigonal bipyramidal", "donors": {"Cl": 1, "O": 2, "OH": 2}, "free_energy_above_it_with_no_outer_waters_kJ_per_mol": {"ωB97M-V": 17.5, "PBE0-D3(BJ)": 23.0, "r²SCAN-D4": 16.5, "LC-ωPBE-D3(BJ)": 19.0}}], "B3LYP-D4_harmonic_wavenumbers_cm⁻¹": "163 164 260 313 315 386 880 881 962", "B3LYP-D4_atoms_Å": "Mo 0.000 0.000 0.000; Cl -1.505 1.583 0.810; O -0.613 -0.670 -1.470; O 0.199 -1.255 1.172; O 1.523 0.760 -0.301", "forms_compared_with_outer_waters": {"about": "Each is from its own search, and as DFT left it. Their free energies are by ωB97M-V and the learned potential's vibrations, and are unsure by about 10 kJ/mol. ", "forms": [{"form": "[MoO₃Cl]⁻", "spin": "singlet", "shape": "tetrahedral", "donors": {"Cl": 1, "O": 3}, "free_energy_kJ_per_mol": 0}, {"form": "[MoO₂Cl(OH)₂(H₂O)]⁻", "spin": "singlet", "shape": "octahedral", "donors": {"Cl": 1, "O": 2, "H₂O": 1, "OH": 2}, "free_energy_kJ_per_mol": 3}]}, "its_clusters_with_outer_waters": [{"hydrogen_bonds_given_to_the_outer_waters": 0, "hydrogen_bonds_taken_from_them": 6, "ωB97M-V_charge_on_them_e": -0.28, "B3LYP-D4_bonds_to_the_centre_Å": {"Cl": [2.311], "O": [1.728, 1.73, 1.732]}, "ωB97M-V_chemical_potential_less_that_with_no_outer_waters_kJ_per_mol": 21.2}], "the_first_cluster's_B3LYP-D4_atoms_Å": "Mo 0.000 0.000 0.000; Cl 0.082 1.122 2.019; O -1.553 0.219 -0.725; O 0.266 -1.688 0.271; O 1.221 0.614 -1.064; O -0.529 -1.812 -4.240; H 0.253 -2.367 -3.999; H -1.194 -1.954 -3.527; O 3.174 -0.683 -4.158; H 3.543 -0.466 -3.274; H 2.341 -0.164 -4.187; O -3.231 0.077 3.553; H -2.281 0.231 3.665; H -3.312 -0.323 2.653; O -1.878 -3.307 1.092; H -1.075 -2.812 0.819; H -1.683 -3.619 1.988; O -1.368 2.478 -4.105; H -1.257 2.904 -4.967; H -0.631 1.822 -4.053; O 1.841 -3.108 -3.668; H 1.900 -3.259 -2.693; H 2.383 -2.302 -3.834; O -3.518 -1.062 1.060; H -3.004 -0.518 0.435; H -3.005 -1.903 1.103; O 1.996 -3.543 -0.944; H 1.376 -2.920 -0.513; H 2.890 -3.212 -0.688; O 3.864 -0.075 -1.500; H 4.424 0.697 -1.328; H 2.949 0.206 -1.269; O 4.481 -2.484 -0.346; H 4.619 -2.368 0.607; H 4.315 -1.575 -0.695; O -2.408 -2.060 -2.207; H -2.222 -1.257 -1.680; H -3.320 -1.950 -2.515; O 0.650 0.602 -3.849; H 0.168 -0.259 -3.978; H 0.824 0.648 -2.887"}], "run_times": ["a search by a learned potential (OrbMol-v2, with a cheap continuum), with single points by B3LYP-D4 in C-PCM water in PySCF, 3 runs (3 to 15 atoms): 18 to 107 s each on 8 vCPUs (AMD EPYC).", "relaxation of the likeliest forms by B3LYP-D4 in C-PCM water, in PySCF, 8 runs (3 to 9 atoms): 17 to 194 s each on 4 vCPUs (AMD EPYC).", "a search by a learned potential (OrbMol-v2, with a cheap continuum), with single points and forces by B3LYP-D4 in C-PCM water in PySCF, 2 runs (14 to 15 atoms): 166 to 182 s each on 8 vCPUs (AMD EPYC).", "a search by a learned potential (OrbMol-v2, with a cheap continuum and a closed-shell stand-in for the centre), with single points by B3LYP-D4 in C-PCM water in PySCF (15 atoms): 79 s on 8 vCPUs (AMD EPYC).", "a search by a learned potential (OrbMol-v2, with a cheap continuum and a closed-shell stand-in for the centre), with single points and forces by B3LYP-D4 in C-PCM water in PySCF, 3 runs (14 to 15 atoms): 89 to 181 s each on 8 vCPUs (AMD EPYC).", "vibrations by B3LYP-D4 in C-PCM water, in PySCF, 5 runs (3 to 11 atoms): 5 to 408 s each on 4 vCPUs (AMD EPYC).", "def2-TZVPD single points in PySCF, in four functionals in SMD water, and in ωB97M-V also in C-PCM and a vacuum, 8 runs (1 to 11 atoms): 9 to 457 s each on 4 vCPUs (AMD EPYC).", "a search for forms with more bound waters by a learned potential (OrbMol-v2, with a cheap continuum), with single points by B3LYP-D4 in C-PCM water in PySCF, 2 runs (12 to 14 atoms): 43 to 44 s each on 8 vCPUs (AMD EPYC).", "a search of outer waters by a learned potential (OrbMol-v2, with a cheap continuum), 8 runs (37 to 47 atoms): 334 to 882 s each on 32 vCPUs (AMD EPYC, Intel Xeon).", "relaxation with outer waters by B3LYP-D4 in C-PCM water, in PySCF, 13 runs (37 to 47 atoms): 310 to 1,497 s each on 16 vCPUs (AMD EPYC, Intel Xeon).", "a search of outer waters by a learned potential (OrbMol-v2, with a cheap continuum), with a closed-shell stand-in for the centre, 5 runs (41 to 47 atoms): 408 to 1,147 s each on 32 vCPUs (AMD EPYC, Intel Xeon).", "vibrations with outer waters by B3LYP-D4 in C-PCM water, in PySCF, 7 runs (37 to 42 atoms): 642 to 1,817 s each on 32 vCPUs (AMD EPYC, Intel Xeon).", "def2-TZVPD single points in PySCF, in three functionals in SMD water, 5 runs (41 to 47 atoms): 581 to 956 s each on 16 vCPUs (AMD EPYC, Intel Xeon).", "single point by B3LYP-D4 in C-PCM water, in PySCF (1 atoms): 11 s on 4 vCPUs (AMD EPYC).", "def2-TZVPD single points in PySCF, in three functionals in SMD water, 3 runs (37 atoms): 535 to 639 s each on 8 vCPUs (AMD EPYC, Intel Xeon).", "relaxation of the likeliest forms by B3LYP-D4 in C-PCM water, in PySCF (11 atoms): 139 s on 8 vCPUs (AMD EPYC)."]}